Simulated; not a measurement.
{"formula": "Y2Pt5Cu2Zn", "space_group": "P4/mbm", "property": "orbital make-up of the electronic states", "method": {"name": "r²SCAN, with Löwdin's projections of the states", "program": "our DFT code", "known_error": "In our tests on 61 crystals, our DFT code and VASP agreed within 0.05 eV on a centre and 1 point on a share nine times in ten, but another choice of orbitals often changes a share by 10 to 60% of itself, and typically moves a centre by 0.1 eV, or by 0.3 for an early metal's d and 0.7 for a metal's p."}, "notes": ["Our DFT code projects the states on free atoms' orbitals, made orthogonal by Löwdin's method, and our own script averages over energy, so counts and shares are approximate.", "A shell's centre is the mean energy of the middle 80% of its filled states, over all its element's atoms, and its marks are the means around their 10% and 90% points. Its count includes its share of the bonds, so a formally empty shell has one too.", "In our tests against measurement (in arXiv:1505.05245 and arXiv:2007.11150), r²SCAN put the d states of Zn and Cd 1.6 to 3.2 eV too high.", "Energies are from the Fermi level, and states are counted down to −12 eV, or −17 for Y 4d and Zn 3d. A shell may have gaps between its marks, so its centre is a mean and needn't be a level. Weight in a distant band can pull a mark far out, and the centre too.", "Densities of states are of both spins, and are converged to about 5%, except beside narrow peaks and in dips. Those at the Fermi level are averaged over about 0.1 eV, so beside a steep edge they take in its tail.", "The d shell of Y is wide enough to take in part of the neighbours' states, so its weight in the filled states and at the Fermi level can be too high.", "These states are calculated without spin–orbit coupling, which would split Pt 5d."], "caution": "Some of these results are doubtful; see the notes after them.", "values": {"filled_shells": {"Y 4d": {"electrons_per_atom": 2.1, "centre_eV": -3.48, "lower_mark_eV": -6.0, "upper_mark_eV": -0.6}, "Pt 5d": {"electrons_per_atom": 9.1, "centre_eV": -3.34, "lower_mark_eV": -5.4, "upper_mark_eV": -1.4}, "Cu 3d": {"electrons_per_atom": 9.7, "centre_eV": -3.29, "lower_mark_eV": -4.9, "upper_mark_eV": -1.7}, "Zn 3d": {"electrons_per_atom": 10.0, "centre_eV": -7.11, "lower_mark_eV": -7.3, "upper_mark_eV": -6.4}}, "states_at_the_fermi_level_per_eV_per_atom": 0.34, "mean_states_per_eV_per_atom_in_ranges_from_the_fermi_level": {"−1.5 to 0 eV": 0.62, "−0.3 to 0 eV": 0.41, "0 to 0.3 eV": 0.25, "0 to 1.5 eV": 0.38}, "shares_at_the_fermi_level_percent": {"Pt 5d": 31, "Y 4d": 23, "Cu 3d": 4, "the rest": 42}, "states_at_the_fermi_level_per_eV_per_atom_of_its_element": {"Y 4d": 0.39, "Pt 5d": 0.21, "Cu 3d": 0.075, "Zn 3d": 0.004}}, "structure": {"cell": {"a": 9.291, "c": 3.828}, "sites": [["Y", "4g", 0.1755, 0.6755, 0], ["Pt", "2c", 0, 0.5, 0.5], ["Pt", "8j", 0.0678, 0.2031, 0.5], ["Cu", "4g", 0.3768, 0.8768, 0], ["Zn", "2a", 0, 0, 0]], "relaxed_in": "r²SCAN", "starting_structure": "a calculated one from the Alexandria database"}, "ground_state": {"method": "r²SCAN", "program": "our DFT code", "energy_above_hull_meV_per_atom": 36, "magnetic_order": "none"}, "notes_on_the_results": {"notes": ["Within 1.5 eV of the Fermi level the density of states, per eV and atom and averaged over about 0.1 eV, is highest (1.26) at the lower end of that range. Within 1.5 eV of the Fermi level it is lowest (0.22) at +0.20 eV.", "The rest of the states lies in shells that aren't named, such as most elements' outer s, or in no orbital, as between the atoms. At the Fermi level it is so large that the named shells are a poor description. Most metals' empty p shells aren't projected on, so their neighbours' counts and shares take in part of that weight."]}, "run_times": {"this_property": ["Our DFT code, r²SCAN single point with density of states (20 atoms, 144 k-points, 833-point k-mesh for the density of states): 73 s on 16 vCPUs (Intel Xeon)."]}}